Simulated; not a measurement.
{"formula": "Sc5Zr4Ag", "space_group": "P4/mmm", "property": "relaxed structure and formation energy", "method": {"name": "r²SCAN", "program": "dft", "known_error": "On alloys and other crystals with few anions or none in our tests, it missed measured formation enthalpies by 0.05 eV per atom and volumes by 1.5% on average. Its competing phases and elements may have used any of our builds. Put on one zero, their energies agreed within 0.13 meV per atom in nine of ten, but about one magnetic run in fifty ended in another state."}, "notes": ["A learned potential took the relaxation's first steps, and DFT finished it. No distortion of lower symmetry was looked for, except any that an order of spins or orbitals brings, so the crystal may be unstable against one.", "The hull is built from a list of measured and predicted phases of these elements, in the same method. Most of those were relaxed by a learned potential and then loosely by DFT, which in a few left the potential's cell as it was.", "In our tests the cohesive energies of 22 transition metals missed by 0.4 eV per atom on average, and a compound carries its elements' errors in proportion.", "The states at the Fermi level are averaged over about 0.1 eV.", "A label such as Sc1 counts that element's sites, in the structure's order.", "The formation energy is relative to hcp Sc (ferromagnetic in r²SCAN, unlike the real metal; the moments lower that metal by about 40 meV per Sc atom), ω-Zr (lower in r²SCAN than its usual form) and fcc Ag.", "Our list of phases has no other structure of this formula, so none was compared."], "caution": "Some of these results are doubtful; see the notes after them.", "structure": {"cell": {"a": 3.226, "c": 22.099}, "sites": [["Sc", "1a", 0, 0, 0], ["Sc", "2g", 0, 0, 0.2066], ["Sc", "2g", 0, 0, 0.4125], ["Zr", "2h", 0.5, 0.5, 0.1036], ["Zr", "2h", 0.5, 0.5, 0.312], ["Ag", "1d", 0.5, 0.5, 0.5]], "relaxed_in": "r²SCAN", "before_relaxation": {"source": "a calculated one from the Alexandria database", "space_group": "P4/mmm", "cell": {"a": 3.215, "c": 22.061}, "sites": [["Sc", "1a", 0, 0, 0], ["Sc", "2g", 0, 0, 0.2054], ["Sc", "2g", 0, 0, 0.4105], ["Zr", "2h", 0.5, 0.5, 0.1034], ["Zr", "2h", 0.5, 0.5, 0.311], ["Ag", "1d", 0.5, 0.5, 0.5]]}}, "values": {"formation_energy_eV_per_atom": -0.013, "energy_above_hull_meV_per_atom": 55, "cohesive_energy_eV_per_atom": 4.59, "band_gap_eV": 0.0, "states_at_fermi_level_per_eV_per_atom": 1.06, "unenhanced_sommerfeld_coefficient_mJ_per_K2_per_mol_of_atoms": 2.49, "density_g_per_cm3": 5.04, "volume_Å3_per_atom": 23.0, "magnetic_order": "ferrimagnetic", "kind_of_order_is_decided_in_this_method": false, "net_moment_μB_per_formula_unit": 0.11, "dimensions_of_bonding": 3, "is_polar": false, "nearest_neighbours_Å": {"Sc–Ag": 2.99, "Sc–Zr": 3.18, "Sc–Sc": 3.23}, "neighbours": {"Sc1": "4 Sc at 3.23 Å and 8 Zr at 3.23 Å [cuboctahedron]", "Sc2": "8 Zr (4 at 3.22 and 4 at 3.26 Å) and 4 Sc at 3.23 Å [cuboctahedron]", "Sc3": "4 Ag at 2.99 Å, 4 Zr at 3.18 Å and 4 Sc at 3.23 Å [cuboctahedron]", "Zr1": "8 Sc (4 at 3.22 and 4 at 3.23 Å) and 4 Zr at 3.23 Å [cuboctahedron]", "Zr2": "8 Sc (4 at 3.18 and 4 at 3.26 Å) and 4 Zr at 3.23 Å [cuboctahedron]", "Ag": "8 Sc at 2.99 Å and 4 Ag at 3.23 Å [cuboctahedron]"}, "lowest_mixture_of_other_formulas": [{"formula": "ScZr8", "space_group": "P6/mmm", "share_of_atoms": 0.45, "formation_energy_eV_per_atom": -0.02, "structure_is_by_analogy": true}, {"formula": "Sc2Ag", "space_group": "Fd-3m", "share_of_atoms": 0.3, "formation_energy_eV_per_atom": -0.195, "structure_is_from": "Alexandria"}, {"formula": "Sc", "share_of_atoms": 0.25}], "energy_above_that_mixture_meV_per_atom": 55}, "notes_on_the_results": {"notes": ["Another order lies about as low in the rougher runs, and the net moment is small, so the kind of order isn't decided.", "DFT often gives a metal weak moments that the real one lacks, so this one's may not be real."]}, "run_times": {"relaxation_and_ground_state": ["The learned potential PET-MAD, first guess at the structure, which DFT may not use (10 atoms): 12 s on 4 vCPUs (AMD EPYC).", "r²SCAN single point, 8 runs (10 atoms): from 11 s (144 k-points, light settings) to 67 s (144 k-points, spin-polarised, light settings) on 4 vCPUs (AMD EPYC), summing to 4.6 min.", "r²SCAN single point, 11 runs (spin-polarised): from 10 s (20 atoms, 72 k-points, light settings) to 78 s (20 atoms, 242 k-points) on 16 vCPUs (AMD EPYC), summing to 4.6 min.", "r²SCAN relaxation (10 atoms, 162 k-points, spin-polarised, 5 steps): 49 s on 16 vCPUs (Intel Xeon).", "r²SCAN single point with band energies (10 atoms, 484 k-points, bands at 120 k-points, spin-polarised): 34 s on 16 vCPUs (AMD EPYC).", "Together these used 1.9 vCPU-hours."]}}